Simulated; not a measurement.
{"reaction": "[SnF(OH)₃(H₂O)₂] + 2 e⁻ ⇌ [SnF(OH)₃]²⁻ + 2 H₂O", "what": "Reduction of Sn(IV) with 1 × fluoride, at a net charge of 0, to Sn(II), with no proton", "ligand": {"name": "fluoride", "as_a_neutral_molecule": "HF", "SMILES_without_its_movable_protons,_and_with_its_donors_numbered": "[F-:1]"}, "about": "An equilibrium in water at 25 °C and infinite dilution, of the sort that decides what wet etches, cleans and polishes dissolve and keep in solution. A complex here has one central atom, and is given in its lowest form found, with whatever number of bound waters that has. Ions and ligands are crossed to fill series, so many of these species would really precipitate, polymerise or react further, or form too slowly to be seen, and none of that is considered.", "series": ["Reduction of M(IV) with 1 × fluoride, at a net charge of 0, to M(II), with no proton", "Reduction of Sn(IV) with 1 × L, at a net charge of 0, to Sn(II), with no proton", "Reduction of Sn(IV) with n × fluoride, at a net charge of 0, to Sn(II), with no proton", "Reduction of Sn(IV) with 1 × fluoride, at a net charge of q, to Sn(II), with no proton"], "method": {"solvent": "There are two models of the water, both inside a continuum. The fuller one gives each solute 12 explicit outer waters, beyond any that are bound to its centre. The other has no outer waters. The continuum has no hydrogen bonds, and hydrates small or highly charged ions too weakly, so without outer waters a reaction that neutralises charge is often too favourable by many powers of ten.", "structures": "The learned potential OrbMol-v2, with a cheap continuum and corrections from DFT, searched the number of bound waters, the donors, the protons' places, the shape and the conformation. The lowest forms were then relaxed in B3LYP-D4 by PySCF, in C-PCM water with SMD's radii, with def2-SVP on H to F, def2-TZVP on heavier atoms (less the main groups' f functions), and diffuse functions on N, chalcogens and halogens. They were ranked by their free energy in ωB97M-V, the main method, less 8 kJ/mol for each bound water, which is our estimate of its gain from outer waters. The lowest was given outer waters, as were any close second and any likely form with one or two more bound waters, which may last only among outer ones. The lowest of those was then taken, by that method and the potential's vibrations, or by DFT's own where those were in doubt. It's used in every method. The model with no outer waters uses the form from which that cluster was begun, which needn't be its own lowest. Except under its clusters, a species is described below as it is with no outer waters.", "outer_waters": "The learned potential searched about 250 arrangements of the outer waters on that form, and B3LYP-D4 relaxed the whole of the likeliest cluster in which the solute keeps its protons and ligands. Its vibrations are from one-sided differences of DFT's forces, less the potential's estimate of their anharmonic error. A solute X has the chemical potential of X(H₂O)₁₂, less that of (H₂O)₁₂ at a twelfth of the liquid's concentration. One minimum so stands for the liquid's many arrangements. Bound waters may come off as it relaxes, which leaves more than 12 outer ones, and those further ones are subtracted at water's own chemical potential. The solute's conformation isn't searched again among the waters, so it may keep an inner hydrogen bond that they would really open. A free ligand, or an ion with only water's ligands, usually has the mean of two or three independent searches. Any CCSD(T) value with outer waters is ωB97M-V's, plus what CCSD(T) changes in the reaction without them, in which each proton is for this counted as H₃O⁺ less H₂O. There is none if a species has another form among the waters.", "free_energies": "All methods share the terms for nuclear motion: a rigid rotor with B3LYP-D4's unscaled harmonic vibrations, from differences of its forces, with Grimme's free-rotor entropy for modes under about 100 cm⁻¹. Small imaginary wavenumbers, which waters' nearly free turns often give, count as real. The terms include the spin's multiplicity and the symmetry number, which for a complex and its clusters is that of its donors on the nearest ideal polyhedron, halved if it's chiral and its ligand isn't. A linear complex has the whole molecule's, if that is larger. Other forms, conformers and orbital degeneracy aren't counted. Solutes are at 1 mol/L, and water is the pure liquid.", "energies": "Final energies are single points by PySCF, in the def2-TZVPD basis with density fitting, in SMD's continuum of water at 25 °C, with SMD18's radii for Br and I and at least 2 Å for each metal. Elements past Kr have def2's scalar-relativistic core potentials, and there is no other relativity, no spin–orbit coupling and no counterpoise correction. The second continuum is C-PCM, with 1.2 times the van der Waals radii (1.32 Å for H, and at least 2.4 Å for metals) and no surface tensions. The values in a vacuum are on the same structures. There most ions with two or more negative charges don't bind their last electrons, which only the basis holds in. CCSD(T) is a composite estimate of its basis limit in a vacuum, with ωB97M-V's solvation energy added: Hartree–Fock in quadruple zeta, MP2's correlation extrapolated from triple and quadruple zeta (both by PySCF), and Psi4's DLPNO-CCSD(T) less its local MP2 in triple zeta, with its normal cut-offs, but for a tight one on pairs and looser ones on triples. The bases are jun-cc-pV(n+d)Z for H, B to F and Al to Cl, cc-pwCVnZ for the d block, and aug-cc-pwCVnZ less its highest diffuse shell for the heavier p block, with core potentials from Cu on. The d block's outer cores and the heavier p block's d shells are correlated, and other cores are frozen. On 14 small reactions of ours, the local approximation was 0.014 eV (0.6% of their mean size) from canonical CCSD(T) on average, and at most 0.04 eV (3%), and bound every complex a little too weakly.", "water": "With outer waters, a water molecule's chemical potential is the step from (H₂O)₁₂ to (H₂O)₁₃, by the means of about 16 searches of each. Without them, it's that of one molecule in the continuum, at 55.34 mol/L.", "protons": "With outer waters, the proton's chemical potential is calculated, as the step from (H₂O)₁₂ to H⁺(H₂O)₁₂. Without them it isn't calculated: its hydration free energy is −1112.5 kJ/mol, which Tissandier and colleagues derived from measurements (as given by Kelly, Cramer and Truhlar, J. Phys. Chem. B 111, 408).", "electrons": "The electron is at the standard hydrogen electrode, with H₂ gas at 1 bar calculated in the same method.", "properties": "Charges, spins and Wiberg's bond orders are of ωB97M-V's orbitals in SMD, in intrinsic atomic orbitals that are built on the free atoms' Hartree–Fock orbitals. The frontier levels are that calculation's too, where the lowest empty one is often a diffuse state, and the dipole is about the centre of mass.", "tests": "Of 464 species that were searched again with twice the starts, 13 came out over 14 kJ/mol lower with outer waters, which is 2.5 powers of ten in a constant, and 13 as much higher. The largest fall was 25 kJ/mol. Of 925 searches of outer waters on ions that had several, 1 ended over 25 kJ/mol above their middle one, or the lower of two. Such a stray is left out, but wouldn't be noticed in a complex with a ligand, which nearly always has only one. In 189 reactions with no outer waters, ωB97M-V/def2-QZVPPD was 2.9 kJ/mol from the main method on average (4.2% of their free energies' mean size). In 189 reactions with no outer waters, ωB97M-V by Psi4 was 0.9 kJ/mol from the main method on average (1.3% of their free energies' mean size).", "runs": "The runs below include those on rival forms, whose warnings needn't apply to the forms that are used."}, "no_value_with_outer_waters": "No cluster of [SnF(OH)₃]²⁻ lasted in DFT: in 5 attempts, a ligand came off the centre.", "results": [{"model": "with no outer waters", "equation": "[SnF(OH)₃(H₂O)₂] + 2 e⁻ ⇌ [SnF(OH)₃]²⁻ + 2 H₂O", "known_error": "Against 76 potentials that were measured, or follow from measured constants, ωB97M-V's values with no outer waters were 0.47 V off on average (83% of their mean size), with a mean error of +0.43. The other methods' average misses were: PBE0-D3(BJ) 0.36, r²SCAN-D4 0.27, LC-ωPBE-D3(BJ) 0.44, CCSD(T) 0.29 (on 12). Between like-charged cases that differ only in the ion or the ligand, the 104 changes were off by 29% of their measured mean size, and 99% of the 83 of 0.2 V or more had the right sign. Within one oxidation state, the 46 changes were off by 18% of their measured mean size, and 100% of the 35 of 0.2 V or more had the right sign. The check of ωB97M-V, whose marks were 0.3 V, 50% and 85%, was missed. For the 2 with this case's charges, the mean error was −0.12. For the 4 with this ion, the mean error was +0.70. Too few have this ligand to give an error for those.", "standard potential against the hydrogen electrode, in V": {"ωB97M-V": -0.49, "PBE0-D3(BJ)": -0.59, "r²SCAN-D4": -0.66, "LC-ωPBE-D3(BJ)": -0.73, "CCSD(T)": -0.67}, "agreement": "The 5 methods agree in sign, and span 0.24, or 49% of ωB97M-V's value. They share the structures and the model of the water, whose errors aren't in that spread.", "in_another_continuum": {"ωB97M-V in C-PCM": -0.59}}], "free_energy's_parts_kJ_per_mol, with H₂ as the reductant": {"ωB97M-V energy in a vacuum": 3214.2, "ωB97M-V SMD solvation": -793.3, "the protons' cited hydration": -2225.1, "B3LYP-D4 nuclear motion, with spin and symmetry": -101.7, "total with no outer waters": 94.2}, "species": [{"species": "[SnF(OH)₃(H₂O)₂]", "spin": "singlet", "coordination_number": 6, "shape": "octahedral", "opposite_each_other": ["F and H₂O", "H₂O and OH", "OH and OH"], "bonds_to_the_centre": [{"donor": "F", "B3LYP-D4_lengths_Å": [2.007], "ωB97M-V_bond_orders": [0.47]}, {"donor": "OH", "B3LYP-D4_lengths_Å": [2.012, 2.012, 2.021], "ωB97M-V_bond_orders": [0.62, 0.62, 0.61]}, {"donor": "H₂O", "B3LYP-D4_lengths_Å": [2.265, 2.287], "ωB97M-V_bond_orders": [0.28, 0.27]}], "ωB97M-V_charges_e": {"Sn": 2.01, "F": -0.69, "OH, on average": -0.56, "H₂O, on average": 0.18}, "most_positive_proton": {"on": "O", "ωB97M-V_charge_e": 0.444, "B3LYP-D4_bond_length_Å": 0.973}, "ωB97M-V_levels_eV": {"highest filled": -10.972, "lowest empty": 0.178}, "ωB97M-V_dipole_D": 13.43, "ωB97M-V_SMD_solvation_energy_kJ_per_mol": -180.2, "CCSD_T1_diagnostic": 0.0141, "B3LYP-D4_zero_point_energy_kJ_per_mol": 233.1, "symmetry_number": 1, "searched": {"relaxations by the learned potential": 264, "constitutions ranked by DFT": 6, "forms that DFT began to relax": 10}, "other_forms": [{"form": "[SnF(OH)₃(H₂O)]", "spin": "singlet", "shape": "trigonal bipyramidal", "donors": {"F": 1, "OH": 3, "H₂O": 1}, "free_energy_above_it_with_no_outer_waters_kJ_per_mol": {"ωB97M-V": 13.4, "PBE0-D3(BJ)": 8.3, "r²SCAN-D4": 16.6, "LC-ωPBE-D3(BJ)": 8.9}}], "B3LYP-D4_harmonic_wavenumbers_cm⁻¹": "45 76 91 102 107 119 132 164 169 177 183 186 194 208 279 299 446 458 492 528 552 580 628 647 827 871 881 1561 1562 3722 3730 3781 3782 3790 3800 3805", "B3LYP-D4_atoms_Å": "Sn 0.000 0.000 0.000; F -1.703 -0.028 -1.062; O 0.810 -1.546 -1.018; O 0.797 1.549 -1.007; O -0.854 1.736 1.178; O 1.863 0.184 1.313; O -0.775 -0.972 1.583; H -0.698 -1.930 1.444; H 2.344 1.026 1.228; H 1.286 1.216 -1.777; H 1.687 -1.771 -0.668; H -0.375 2.579 1.096; H -0.971 1.579 2.131; H 1.710 0.050 2.265", "its_clusters_with_outer_waters": [{"hydrogen_bonds_given_to_the_outer_waters": 7, "hydrogen_bonds_taken_from_them": 6, "ωB97M-V_charge_on_them_e": 0.1, "B3LYP-D4_bonds_to_the_centre_Å": {"F": [2.012], "OH": [2.029, 2.042, 2.051], "H₂O": [2.181, 2.215]}, "ωB97M-V_chemical_potential_less_that_with_no_outer_waters_kJ_per_mol": -13.9}], "the_first_cluster's_B3LYP-D4_atoms_Å": "Sn 0.000 0.000 0.000; F -1.569 -0.068 -1.257; O 0.897 -1.634 -0.834; O 0.875 1.422 -1.190; O -1.059 1.644 0.967; O 1.726 0.374 1.336; O -0.908 -1.113 1.433; H -0.631 -2.049 1.332; H 2.558 0.475 0.791; H 1.848 1.381 -1.110; H 1.807 -1.478 -1.168; H -0.710 2.523 0.653; H -1.006 1.701 1.978; H 1.909 -0.291 2.086; O -0.466 -0.690 4.006; H -1.078 -1.210 4.549; H -0.707 -0.872 3.049; O 1.638 2.936 2.500; H 2.487 3.172 2.905; H 1.766 2.038 2.121; O 2.144 -1.183 3.363; H 1.247 -1.113 3.766; H 2.255 -2.134 3.137; O -0.112 -2.645 -3.125; H 0.195 -2.311 -2.239; H 0.072 -3.596 -3.113; O 1.829 -1.043 -4.339; H 1.399 -0.159 -4.234; H 1.137 -1.676 -4.033; O 3.381 -1.272 -2.144; H 2.897 -1.179 -3.011; H 3.982 -2.026 -2.244; O 3.606 0.808 -0.468; H 3.692 0.052 -1.101; H 4.485 1.201 -0.366; O 0.267 -3.685 0.825; H 0.996 -3.801 1.469; H 0.622 -3.048 0.157; O 0.516 1.336 -3.854; H 0.623 1.397 -2.866; H 0.920 2.144 -4.204; O -0.785 1.982 3.550; H -0.645 1.062 3.879; H 0.111 2.369 3.451; O 0.341 3.790 0.113; H 0.915 3.702 0.904; H 0.662 3.080 -0.493; O 2.396 -3.879 2.694; H 2.257 -4.486 3.438; H 3.251 -4.141 2.315"}, {"species": "[SnF(OH)₃]²⁻", "spin": "singlet", "coordination_number": 4, "shape": "seesaw", "opposite_each_other": ["F and OH"], "bonds_to_the_centre": [{"donor": "F", "B3LYP-D4_lengths_Å": [2.401], "ωB97M-V_bond_orders": [0.25]}, {"donor": "OH", "B3LYP-D4_lengths_Å": [2.144, 2.144, 2.233], "ωB97M-V_bond_orders": [0.53, 0.53, 0.45]}], "ωB97M-V_charges_e": {"Sn": 0.94, "F": -0.83, "OH, on average": -0.71}, "most_positive_proton": {"on": "O", "ωB97M-V_charge_e": 0.357, "B3LYP-D4_bond_length_Å": 0.971}, "ωB97M-V_levels_eV": {"highest filled": -7.595, "lowest empty": 1.158}, "ωB97M-V_dipole_D": 7.3, "ωB97M-V_SMD_solvation_energy_kJ_per_mol": -911.9, "CCSD_T1_diagnostic": 0.0189, "B3LYP-D4_zero_point_energy_kJ_per_mol": 96.6, "symmetry_number": 1, "searched": {"relaxations by the learned potential": 264, "constitutions ranked by DFT": 10, "forms that DFT began to relax": 9}, "B3LYP-D4_harmonic_wavenumbers_cm⁻¹": "69 84 104 128 182 186 203 313 321 342 379 416 638 721 739 3766 3768 3794", "B3LYP-D4_atoms_Å": "Sn 0.000 0.000 0.000; F 0.384 -0.022 -2.370; O -1.977 -0.250 -0.790; O 0.097 2.088 -0.478; O -1.090 0.723 1.810; H 0.340 2.080 -1.418; H -1.817 -0.337 -1.743; H -0.698 0.290 2.583"}], "run_times": ["a search by a learned potential (OrbMol-v2, with a cheap continuum), with single points by B3LYP-D4 in C-PCM water in PySCF, 3 runs (3 to 14 atoms): 18 to 90 s each on 8 vCPUs (AMD EPYC).", "relaxation of the likeliest forms by B3LYP-D4 in C-PCM water, in PySCF, 3 runs (14 atoms): 100 to 257 s each on 8 vCPUs (AMD EPYC, Intel Xeon).", "a search by a learned potential (OrbMol-v2, with a cheap continuum), with single points and forces by B3LYP-D4 in C-PCM water in PySCF, 2 runs (14 atoms): 113 to 150 s each on 8 vCPUs (AMD EPYC).", "relaxation of the likeliest forms by B3LYP-D4 in C-PCM water, in PySCF, 2 runs (3 to 8 atoms): 17 to 129 s each on 4 vCPUs (AMD EPYC, Intel Xeon).", "vibrations by B3LYP-D4 in C-PCM water, in PySCF, 4 runs (2 to 11 atoms): 5 to 308 s each on 4 vCPUs (AMD EPYC).", "def2-TZVPD single points in PySCF, in four functionals in SMD water, and in ωB97M-V also in C-PCM and a vacuum, 11 runs (2 to 14 atoms): 5 to 262 s each on 4 vCPUs (AMD EPYC, Intel Xeon).", "vibrations by B3LYP-D4 in C-PCM water, in PySCF (14 atoms): 151 s on 16 vCPUs (Intel Xeon).", "a search of outer waters by a learned potential (OrbMol-v2, with a cheap continuum), 2 runs (44 to 50 atoms): 436 to 817 s each on 32 vCPUs (AMD EPYC, Intel Xeon).", "relaxation with outer waters by B3LYP-D4 in C-PCM water, in PySCF, 2 runs (44 to 50 atoms): 477 to 1,103 s each on 16 vCPUs (AMD EPYC).", "vibrations with outer waters by B3LYP-D4 in C-PCM water, in PySCF, 2 runs (50 atoms): 1,380 to 1,568 s each on 32 vCPUs (AMD EPYC).", "def2-TZVPD single points in PySCF, in three functionals in SMD water (50 atoms): 969 s on 16 vCPUs (AMD EPYC).", "a search for forms with more bound waters by a learned potential (OrbMol-v2, with a cheap continuum), with single points by B3LYP-D4 in C-PCM water in PySCF (11 atoms): 43 s on 8 vCPUs (AMD EPYC).", "relaxation by B3LYP-D4 in C-PCM water, in PySCF (2 atoms): 17 s on 4 vCPUs (AMD EPYC)."]}